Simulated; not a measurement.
{"material": "amorphous W₅₅Ir₄₀Au₅", "nominal_atomic_percent": {"Au": 5.0, "Ir": 40.0, "W": 55.0}, "how_its_cells_were_made": "The learned potential PET-MAD-S 1.6 cooled 6 melts of about 100 atoms (starting temperature 2500 to 3300 K) at 22 to 68 K/ps, with its pressure corrected to DFT's, to 45% of their starting temperature, and then to 300 K in a few ps. VASP, in r²SCAN at one k-point, without spin, then relaxed each glass's atoms and volume at 0 K. So fast a quench leaves more disorder than a real glass has, and the composition may really crystallise or unmix.", "cell": "Number 4 of 5. One cell's values scatter about the glass's.", "atoms_in_the_cell": {"Au": 5, "Ir": 39, "W": 54}, "structure": {"method": "A learned potential's quench, relaxed in r²SCAN by VASP.", "cubic_cell_side_angstrom": 11.575, "positions_angstrom": {"Au": [[0.61, 3.6, 10.22], [9.35, 4.57, 1.27], [0.14, 8.06, 7.11], [6.95, 0.01, 1.85], [9.05, 11.15, 3.59]], "Ir": [[1.37, 10.74, 9.33], [9.5, 0.89, 8.97], [7.94, 6.55, 9.34], [6.52, 4.93, 1.5], [8.79, 1.99, 1.87], [3.68, 8.74, 3.38], [0.46, 6.35, 11.21], [2.23, 5.17, 1.07], [6.17, 10.42, 11.07], [1.76, 1.58, 5.55], [5.34, 3.03, 9.32], [10.98, 0.23, 1.72], [1.75, 3.7, 7.54], [11.32, 3.42, 5.91], [3.45, 3.55, 2.7], [2.86, 11.42, 11.49], [7.82, 5.98, 5.38], [5.71, 2.41, 2.38], [3.1, 4.69, 9.59], [2.53, 9.15, 7.17], [3.92, 2.44, 6.97], [5.28, 5.14, 4.13], [10.0, 4.82, 3.96], [5.52, 5.71, 9.78], [7.81, 10.76, 6.18], [0.25, 11.19, 4.21], [5.41, 0.39, 6.41], [8.08, 8.69, 4.38], [9.66, 2.67, 10.9], [7.28, 1.48, 10.54], [0.84, 4.01, 3.39], [0.91, 5.84, 5.71], [9.81, 5.9, 7.33], [6.19, 8.82, 2.29], [6.07, 6.91, 7.17], [3.58, 7.16, 8.46], [2.34, 2.48, 0.49], [0.6, 10.92, 6.75], [8.49, 9.06, 10.41]], "W": [[4.26, 11.3, 2.38], [11.42, 6.37, 2.43], [9.93, 5.14, 10.09], [1.28, 8.41, 4.5], [7.46, 10.76, 8.69], [5.98, 8.4, 9.34], [0.44, 1.53, 8.05], [10.15, 9.74, 5.66], [8.8, 3.46, 5.85], [3.77, 9.76, 9.58], [9.85, 0.86, 6.2], [8.26, 6.81, 2.58], [9.24, 11.43, 11.39], [7.36, 1.74, 7.69], [7.36, 1.47, 4.53], [4.95, 1.41, 0.15], [11.26, 9.43, 11.54], [4.5, 4.91, 7.37], [5.72, 7.62, 4.65], [9.94, 3.31, 8.21], [5.85, 10.43, 4.4], [1.49, 8.2, 9.85], [8.47, 8.37, 7.38], [3.42, 6.95, 5.86], [1.74, 7.91, 1.5], [5.06, 9.37, 6.91], [7.71, 3.86, 3.46], [10.49, 2.02, 3.85], [3.61, 6.92, 11.11], [4.1, 9.17, 0.67], [10.19, 7.18, 4.96], [6.73, 7.35, 0.15], [4.67, 6.61, 1.91], [11.43, 2.72, 1.28], [2.57, 6.11, 3.45], [0.86, 5.86, 8.51], [10.77, 8.87, 2.85], [1.68, 10.43, 2.07], [4.47, 4.1, 0.16], [6.0, 3.29, 5.76], [8.59, 9.39, 1.44], [2.91, 4.11, 5.19], [0.22, 0.81, 10.85], [9.61, 7.18, 0.41], [1.82, 1.45, 2.87], [4.24, 1.46, 4.34], [7.37, 4.48, 7.81], [3.03, 0.09, 7.49], [2.79, 1.87, 9.51], [5.18, 0.41, 9.08], [2.82, 10.76, 4.88], [10.36, 7.66, 9.37], [10.4, 10.15, 8.6], [7.34, 4.11, 10.81]]}}, "density": {"method": "The volume that VASP's r²SCAN gave after the learned potential's quench.", "known_error": "Against 31 measured amorphous metals it was 3% high on average, and its root-mean-square error in a change was 9%.", "g_per_cm3": 19.7}, "resistivity": {"method": "Calculated by the Kubo–Greenwood formula, in r²SCAN without spin, by our plane-wave PAW DFT code, at 500 eV on a shifted 3×3×3 mesh. The formula's delta function is broadened to a half-width of 0.1 eV at 1/e of its height. The conductivity is averaged over the axes. The structure is VASP's relaxed one, with no thermal motion, so the temperature enters only by the Fermi function. Spin–orbit coupling, localisation beyond the cell, and a real sample's impurities, voids and surfaces are left out.", "known_error": "It narrowly missed our bar on 93 measured amorphous metals with under 40% of Mn, Fe and Co. It was about 10% low on average, and the root-mean-square error of the logarithm was 26% (32% among films), against 53% for one constant. By a split made afterwards, the 71 that are based on transition metals give 21% against 28%, with 83% of clearly different pairs in the right order, where our bar is 85%. All ten that measure over 300 µΩ cm came out at 0.4 to 0.7 of that. Only one of the 93 held nitrogen, and none was a boride or phosphide of an early transition metal.", "at_300_k_microohm_cm": 148.0, "at_other_broadenings_microohm_cm": {"0.05 eV": 168.0, "0.2 eV": 140.0, "0.4 eV": 140.0}, "notes_on_the_results": {"cautions": ["Among the checked alloys that were calculated at 100 to 200 µΩ cm, one constant did as well as this method (22%), so a small difference from another such alloy may not be real."]}}, "density_of_states": {"method": "Our sums over the same levels, in r²SCAN without spin, by our plane-wave PAW DFT code, each broadened by exp(−x²/s²) with s = 0.15 eV, and counting both spins.", "known_error": "It wasn't checked against measurements. A measured Sommerfeld coefficient is larger than the bare one, by the electrons' coupling to vibrations and spins.", "at_the_fermi_level_per_ev_and_atom": 0.68}, "run_times": ["r²SCAN ground state and Kubo–Greenwood sums in our DFT code (98 atoms): 372 s on 16 vCPUs (AMD EPYC)."]}